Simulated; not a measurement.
{"formula": "KPt3AlO8", "space_group": "Cm", "property": "electric field gradients and quadrupole couplings", "method": {"name": "r²SCAN", "program": "dft", "known_error": "In our tests on 74 crystals, 83 quadrupole couplings of various elements lay typically 10% from the measured ones, and within 25% four times in five, though small ones can be far off."}, "notes": ["The gradients are for atoms at rest. Vzz is the tensor's principal value of largest size. A coupling is the size of eQVzz/h, for the isotope's tabulated quadrupole moment Q (Stone, IAEA, INDC(NDS)-0833, 2021). A site's number counts its element's sites in the structure's order.", "Spin–orbit coupling is left out, which can move the gradients at and beside Pt. In our tests it moved some heavy elements' by next to nothing, and Bi's in Bi₂Se₃ by over half.", "The remaining notes are on the crystal's structure and ground state.", "In our tests on compounds of Rh, Ir, Pd, Pt or Au with oxygen or a halogen, the gap in r²SCAN was typically 30 to 50% narrower than HSE06's, which may itself be too wide."], "caution": "Some of these results are doubtful; see the notes after them.", "values": {"sites": {"K": {"Vzz_1e21_V_per_m2": 3.03, "asymmetry": 0.37, "isotope": "39K", "quadrupole_coupling_size_MHz": 4.42, "highest_NQR_line_MHz": 2.26}, "Pt1": {"Vzz_1e21_V_per_m2": null}, "Pt2": {"Vzz_1e21_V_per_m2": null}, "Pt3": {"Vzz_1e21_V_per_m2": null}, "Al": {"Vzz_1e21_V_per_m2": 1.11, "asymmetry": 0.65, "Vzz_axis": "at 81° to its shortest bond (to O)", "isotope": "27Al", "quadrupole_coupling_size_MHz": 3.93, "highest_NQR_line_MHz": 1.1}, "O1": {"Vzz_1e21_V_per_m2": -15.1, "asymmetry": 0.33, "isotope": "17O", "quadrupole_coupling_size_MHz": 9.34, "highest_NQR_line_MHz": 2.74}, "O2": {"Vzz_1e21_V_per_m2": -11.7, "asymmetry": 0.53, "isotope": "17O", "quadrupole_coupling_size_MHz": 7.25, "highest_NQR_line_MHz": 2.07}, "O3": {"Vzz_1e21_V_per_m2": -17.1, "asymmetry": 0.35, "isotope": "17O", "quadrupole_coupling_size_MHz": 10.6, "highest_NQR_line_MHz": 3.1}, "O4": {"Vzz_1e21_V_per_m2": -5.71, "asymmetry": 0.22, "isotope": "17O", "quadrupole_coupling_size_MHz": 3.54, "highest_NQR_line_MHz": 1.05}, "O5": {"Vzz_1e21_V_per_m2": -6.03, "asymmetry": 0.12, "isotope": "17O", "quadrupole_coupling_size_MHz": 3.74, "highest_NQR_line_MHz": 1.12}, "O6": {"Vzz_1e21_V_per_m2": -17.8, "asymmetry": 0.0, "isotope": "17O", "quadrupole_coupling_size_MHz": 11.0, "highest_NQR_line_MHz": 3.3}, "O7": {"Vzz_1e21_V_per_m2": 12.1, "asymmetry": 0.38, "isotope": "17O", "quadrupole_coupling_size_MHz": 7.49, "highest_NQR_line_MHz": 2.19}, "O8": {"Vzz_1e21_V_per_m2": 12.7, "asymmetry": 0.67, "isotope": "17O", "quadrupole_coupling_size_MHz": 7.87, "highest_NQR_line_MHz": 2.2}}}, "structure": {"cell": {"a": 14.327, "b": 3.071, "c": 9.577, "beta": 133.84}, "sites": [["K", "2a", 0, 0, 0], ["Pt", "2a", 0.1302, 0, 0.8], ["Pt", "2a", 0.6599, 0, 0.4978], ["Pt", "2a", 0.8476, 0, 0.1728], ["Al", "2a", 0.3324, 0, 0.482], ["O", "2a", 0.0383, 0, 0.3371], ["O", "2a", 0.2871, 0, 0.635], ["O", "2a", 0.3451, 0, 0.3019], ["O", "2a", 0.332, 0, 0.0163], ["O", "2a", 0.6505, 0, 0.9602], ["O", "2a", 0.6095, 0, 0.6492], ["O", "2a", 0.709, 0, 0.3484], ["O", "2a", 0.94, 0, 0.621]], "relaxed_in": "r²SCAN", "starting_structure": "a guess, made by putting other elements into another crystal's structure, and relaxing or resizing it with learned potentials"}, "ground_state": {"method": "r²SCAN", "program": "dft", "energy_above_hull_meV_per_atom": 0, "magnetic_order": "none"}, "notes_on_the_results": {"notes": ["In 10²¹ V/m², Vzz comes out as −10.6 (asymmetry 0.53) at Pt1, −13.4 (asymmetry 0.16) at Pt2 and +2.77 (asymmetry 0.70) at Pt3. That isn't given as a value, since it's what is left of large parts that cancel, on which our codes have disagreed.", "By Löwdin's projections, Al's p orbital along the axis of Vzz holds 0.43 electrons, and the two across it 0.43 each on average. These counts move charge from anions to cations, so they compare only between sites with like neighbours, and to about 0.03 electron. In our tests an imbalance of under 0.2 electron followed the gradient poorly.", "The remaining notes are on the crystal's structure and ground state.", "The crystal's relaxation moved far from the starting structure."]}, "run_times": {"this_property": ["r²SCAN single point with electric field gradients (13 atoms, 288 k-points): 38 s on 4 vCPUs (Intel Xeon).", "r²SCAN single point (13 atoms, 288 k-points): 53 s on 4 vCPUs (Intel Xeon).", "Together these used 6.1 vCPU-minutes."]}}